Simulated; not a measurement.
{"formula": "Cs2CuAmCl6", "space_group": "Fm-3m", "property": "Bader charges", "method": {"name": "r²SCAN+rVV10, with Bader's analysis of the density", "program": "our DFT code", "known_error": "In our tests on over 100 crystals, our DFT code's and VASP's mean charges of an element differed by 0.01 e in the median, and by about 0.3 e at most, in perchlorates, where our DFT code's match a calculation with all the electrons."}, "notes": ["A Bader charge is not an oxidation state: in a salt it's usually smaller, and in an alloy it also counts how the atoms share the space.", "Our own script averages the atoms' charges, and gives any maximum of the density on a bond between two like atoms of a non-metal or metalloid to those atoms.", "Electrons between the atoms, as in an electride, count as an atom's unless the density has a maximum there.", "The values leave out spin–orbit coupling.", "The remaining notes are on the crystal's structure and ground state.", "Nearly all the compounds of Am from which the hull is built are copies of like elements' compounds, so a missing competing phase is likelier than usual.", "r²SCAN binds monovalent Cu in halides too weakly against divalent Cu and the metal, by 0.3 to 0.5 eV for each Cu atom in our tests against measurement. So it makes the real CuCl, CuBr and CuI unstable, and halides with less Cu too stable.", "A partly filled 5f shell has several states in r²SCAN, and a calculation can end in one that is up to 0.1 eV per atom above the lowest, with another gap and another ranking of the magnetic orders. In our tests against measurement, r²SCAN bound trivalent americium too weakly, by about 0.8 eV for each Am atom, and tetravalent by 0.4. So it can make americium divalent where it really isn't.", "The ground state's moments on americium are the spins alone, without the orbital moments that spin–orbit coupling brings. In trivalent americium, the usual kind, the orbital moment cancels the spin, so americium may really have no moment.", "r²SCAN puts the filled 5f levels of americium too high and the empty ones too low, which can close a gap, and then makes its magnetic order unreliable.", "Without a U, r²SCAN+rVV10 can turn an insulating oxide or halide with moments into a metal.", "r²SCAN+rVV10 can give a metal moments that are too large, or that the real one lacks, and can choose the wrong order."], "caution": "The crystal's structure or ground state is in some doubt; see the notes after the results.", "values": {"mean_charges_e": {"Cs": 0.87, "Cu": 0.83, "Am": 1.86, "Cl": -0.74}, "mean_basin_volumes_Å3": {"Cs": 36.5, "Cu": 11.6, "Am": 19.9, "Cl": 29.8}}, "structure": {"cell": {"a": 10.426}, "sites": [["Cs", "8c", 0.25, 0.25, 0.25], ["Cu", "4a", 0, 0, 0], ["Am", "4b", 0.5, 0.5, 0.5], ["Cl", "24e", 0.2391, 0, 0]], "relaxed_in": "r²SCAN+rVV10", "starting_structure": "a guess, made by putting other elements into another crystal's structure, with its cell estimated from like compounds, by learned potentials and a fit to DFT's volumes"}, "ground_state": {"method": "r²SCAN+rVV10", "program": "our DFT code", "energy_above_hull_meV_per_atom": 11, "magnetic_order": "ferromagnetic"}, "notes_on_the_results": {"notes": ["The remaining notes are on the crystal's structure and ground state.", "A distortion to a lower symmetry strains the crystal by up to 0.7% and shifts atoms by up to 0.02 Å, which is averaged out in the structure that is given."]}, "run_times": {"this_property": ["Our DFT code, r²SCAN+rVV10 single point with Bader charges (10 atoms, 7×7×7 k-mesh, spin-polarised): 31 s on 16 vCPUs (Intel Xeon)."]}}